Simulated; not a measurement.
{"step": "MoO(OH)Br2* → MoO2Br2* + H*", "face": "tetragonal MoSi₂(110)", "about": "Part of a network of reactions for the thermal atomic layer deposition of MoSi2 on itself. The slab was cut from the crystal at rev-vdW-DF2's lattice (a = 3.215, c = 7.867 Å), and is 6.8 Å thick, with its lowest 50% of atoms held and Mo and Si outermost. In rev-vdW-DF2 its surface energy is 8% above that of the lowest face that was tried, (112), at chemical potentials midway between those of the film's equilibria with its two neighbouring solids. In rev-vdW-DF2's tests of this slab with Cl, CO and an adatom, a finer k-mesh than the energies' moved an energy of adsorption by up to 0.005 eV (0.2%), a wider cell (where the site was the same) by 0.007 eV (0.3%), and more held layers by 0.04 eV (2.1%), where the percentages are of those energies' mean size. The film is taken to be this form of the crystal, though it may grow in another, or be amorphous.", "method": "Plane-wave PAW DFT in our DFT code. rev-vdW-DF2 made the structures and vibrations, from starts that learned potentials proposed, and r²SCAN+rVV10, optB88-vdW and RPBE are single points on those structures. optB88-vdW is close kin to rev-vdW-DF2, so their agreement shows little, and RPBE has no dispersion, so it binds large fragments too weakly. A star marks what is adsorbed. Each fragment is alone in its cell on a clean face, where a film that grows is crowded and rough. Energies are electronic, with no zero-point energy unless they say so. The slab is Mo28Si56, with its lowest 42 atoms held, in a cell of 1.25 nm² by 22.5 Å, with a dipole correction. Its k-mesh is 2×2 shifted for structures and 3×3 for energies, which are extrapolated from a Gaussian smearing of 0.2 eV. Each energy had a search for lower electronic states. rev-vdW-DF2's also tested for a magnet, and the other methods have spin only where it found one. Wavenumbers are with the slab held still, so by the reduced mass the stretch of a bond to one of its atoms is too low, by up to about half where that atom is much the lighter. Reactants and products are each at their lowest found, and apart, from runs that aren't among those timed here. For a metal complex that any cycle doses, a whole silane, H2, O2, O3 and N2O, that is only among the forms in which it lands from the gas. Atoms count as bonded within 1.22 times the sum of their covalent radii plus 0.1 Å, and hollows of different stacking aren't told apart.", "search": "The learned potential PET-MAD began 18 scans and 40 guesses with the bonds half made, and refined the lowest, which it also tried at 24 other places. Another learned potential climbed from 32 copies of the lowest tops. DFT tried 2 of the lowest paths, and a lower one may exist. Moves between sites and conformers are taken to be faster than the step. One calculator jumped between all these structures, which is the likely cause of any warning on its trajectory's energy.", "known_errors": ["Against 15 barriers of small molecules on Ru, Rh, Ir and NiAl, derived from measurements (three are those of functionals that match molecular beams, one of them RPBE), the mean absolute error was 0.41 eV (46% of the mean size) in rev-vdW-DF2, 0.50 (55%) in r²SCAN+rVV10, 0.35 (39%) in optB88-vdW and 0.16 (18%) in RPBE. On average rev-vdW-DF2 put the 7 from the gas 0.56 eV (77%) too low, the 5 splittings on the surface 0.29 eV (31%) too low and the 3 recombinations 0.28 eV (22%) too high. In rev-vdW-DF2, 29 differences between them of over 0.2 eV (0.87 on average) were 58% off, and 86% had the right sign. So rev-vdW-DF2 missed our pass mark (0.2 eV and 25%, with differences under 50% off and 85% right in sign). RPBE met it. Trends between faces are barely tested. No measured case had a halogen, a precursor or a large ligand, or was on Mo or a silicide.", "In all 26 whole reactions that were checked against tabulated enthalpies (of metal halides, carbonyls and RuO₄), all four methods put the way from the gaseous precursor to the film too far uphill, by a mean 1.6 to 1.9 eV a molecule (47% to 57% of the mean size). Their spread doesn't show this error, and how it's shared among the steps is unknown.", "A random 162 steps were searched again on PET-MAD alone, about three times as hard and from another seed. In rev-vdW-DF2 its top was over 0.1 eV lower (about 14% of a typical barrier) in 24, and that much higher in 11. Only 10 of the lower ones were converged saddles that lead to the products, and those were at most 0.5 eV lower.", "As a test of the program alone, VASP made r²SCAN+rVV10 single points on the same structures for 1099 steps of smaller fragments without spin. Its barriers differed from our DFT code's by a mean 0.004 eV (0.6% of their mean size), and by at most 0.03."], "outcome": "The top is a saddle that was converged on DFT's forces, with a negative curvature along its mode. DFT relaxations from its two sides gave the structures before and after it. Those could stop at 0.05 eV/Å, so either may be a shelf and no true minimum.", "top_above_the_reactants_eV": {"rev-vdW-DF2": 0.84, "r²SCAN+rVV10": 1.02, "optB88-vdW": 0.88, "RPBE": 0.81, "range": "0.21 eV, 24% of their mean size (0.18 eV without RPBE)"}, "reaction_energy_eV": {"rev-vdW-DF2": 0.02, "r²SCAN+rVV10": 0.06, "optB88-vdW": -0.04, "RPBE": 0.02, "range": "0.10 eV, of values near zero (0.10 eV without RPBE)", "signs": "differ"}, "rates": {"about": "By transition-state theory, at kT/h over the highest in free energy of the top and the two sides, with no tunnelling, diffusion or count of equivalent paths. Where two fragments meet, a constant is per site, and is to be multiplied by both coverages. The adsorbate's atoms vibrate harmonically on a rigid slab, with imaginary modes and those under 50 cm⁻¹ raised to that, which understates the entropy of what is loosely bound.", "°C": [200, 300, 400], "forward": {"rev-vdW-DF2_zero_point_change_to_the_top_eV": -0.18, "rev-vdW-DF2_prefactor_over_the_top_at_300_°C_per_s": "4.8e+12", "log10_rate_constant_per_s": {"rev-vdW-DF2": [5.6, 6.9, 7.8], "r²SCAN+rVV10": [3.7, 5.3, 6.5], "optB88-vdW": [5.3, 6.6, 7.5], "RPBE": [6.0, 7.2, 8.1], "range": [2.3, 1.9, 1.6], "range_without_RPBE": [1.9, 1.6, 1.3]}}, "backward": {"rev-vdW-DF2_zero_point_change_to_the_top_eV": -0.06, "rev-vdW-DF2_prefactor_over_the_top_at_300_°C_per_s": "8.9e+12", "log10_rate_constant_per_s": {"rev-vdW-DF2": [4.8, 6.3, 7.3], "r²SCAN+rVV10": [3.3, 5.0, 6.2], "optB88-vdW": [3.8, 5.4, 6.6], "RPBE": [5.2, 6.6, 7.6], "range": [1.9, 1.6, 1.4], "range_without_RPBE": [1.5, 1.3, 1.1]}}}, "in_rev-vdW-DF2": {"apart": {"MoO(OH)Br2*": "Mo to 2 Mo and 2 Si; Br to 1 Mo (×2); O to 1 Mo (×2)", "MoO2Br2*": "Mo to 2 Mo and 2 Si; Br to 1 Mo (×2); O to 1 Si; O to 1 Mo", "H*": "H to 1 Mo"}, "along_the_path": {"before": {"eV_against_the_top_on_the_structures_mesh": -0.73, "parting_O4–H5_Å": 0.98, "bonded": "Mo to 2 Mo and 2 Si; Br to 1 Mo (×2); O to 1 Mo"}, "top": {"eV_against_the_top_on_the_structures_mesh": 0.0, "parting_O4–H5_Å": 1.46, "bonded": "Mo to 2 Mo and 2 Si; Br to 1 Mo (×2); H to 1 Mo; O to 1 Mo"}, "after": {"eV_against_the_top_on_the_structures_mesh": -0.45, "parting_O4–H5_Å": 2.83, "bonded": "Mo to 2 Mo and 2 Si; Br to 1 Mo (×2); H to 1 Mo; O to 1 Mo"}}, "at_the_top": {"bonds_to_the_slab_Å": {"Mo1–Si(s)": [2.49, 2.59], "Mo1–Mo(s)": [2.85, 3.19], "Br2–Mo(s)": [2.64], "Br3–Mo(s)": [2.8], "H5–Mo(s)": [1.94], "O6–Mo(s)": [2.0]}, "own_bonds_Å": {"Mo1–Br2": 2.65, "Mo1–Br3": 2.92, "Mo1–O4": 1.78, "Mo1–O6": 1.86}, "bader_charge_e": -1.3, "bader_charges_e": {"Mo1": 1.43, "Br2": -0.48, "Br3": -0.5, "O4": -0.82, "H5": 0.02, "O6": -0.94}, "work_function_eV": {"clean": 4.45, "with_it": 5.08}, "d_band_centre_of_the_bonded_atoms_when_clean_eV": -0.11, "largest_move_of_a_slab_atom_Å": 0.18, "wavenumbers_cm-1": "1079i 48 68 76 102 112 130 141 176 185 236 281 347 436 502 647 748 840", "structure_Å": "Mo1 0.00 0.00 2.04; Br2 0.13 2.59 2.63; Br3 -2.81 0.61 2.51; O4 1.71 -0.17 2.51; H5 2.80 -0.20 1.53; O6 -0.61 -1.76 2.04; Si(s) 1.31 -0.03 -0.07; Si(s) -1.36 0.51 -0.10; Mo(s) -0.48 -2.00 0.07; Mo(s) 0.39 2.41 0.00; Mo(s) -3.87 0.91 -0.07; Mo(s) 3.79 -0.56 -0.09"}}, "run_times": ["a search for a fragment's poses with the learned potential PET-MAD (90 atoms): 1,286 s on 16 vCPUs (Intel Xeon).", "a search for a step's saddles with the learned potential PET-MAD (90 atoms): 1,335 s on 16 vCPUs (Intel Xeon).", "rev-vdW-DF2 search for a saddle and its ends in our DFT code, with the learned potential PET-MAD choosing the steps (90 atoms): 593 s on 16 vCPUs (AMD EPYC).", "rev-vdW-DF2 relaxation of a slab in our DFT code (84 atoms): 23 s on 16 vCPUs (AMD EPYC).", "rev-vdW-DF2 single point on a slab in our DFT code, with a search for lower electronic states, 3 runs (84 to 90 atoms): 35 to 324 s each on 16 vCPUs (AMD EPYC, Intel Xeon).", "r²SCAN+rVV10 single point on a slab in our DFT code, with a search for lower electronic states, 2 runs (84 to 90 atoms): 128 to 251 s each on 16 vCPUs (AMD EPYC, Intel Xeon).", "optB88-vdW single point on a slab in our DFT code, with a search for lower electronic states, 2 runs (84 to 90 atoms): 63 to 85 s each on 16 vCPUs (Intel Xeon).", "RPBE single point on a slab in our DFT code, with a search for lower electronic states, 2 runs (84 to 90 atoms): 35 to 101 s each on 16 vCPUs (AMD EPYC, Intel Xeon).", "searches for saddles and their ends with a learned potential, and not DFT (90 atoms): 15 s on one shared H100.", "rev-vdW-DF2 force constants of an adsorbate by finite differences in our DFT code (90 atoms): 1,042 s on 16 vCPUs (Intel Xeon)."]}